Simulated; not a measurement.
{"formula": "C12H8CuN4O2", "space_group": "P2_1", "property": "orbital make-up of the electronic states", "method": {"name": "r²SCAN+rVV10, with Löwdin's projections of the states", "program": "our DFT code", "known_error": "In our tests on 61 crystals, our DFT code and VASP agreed within 0.05 eV on a centre and 1 point on a share nine times in ten, but another choice of orbitals often changes a share by 10 to 60% of itself, and typically moves a centre by 0.1 eV, or by 0.3 for an early metal's d and 0.7 for a metal's p."}, "notes": ["Our DFT code projects the states on free atoms' orbitals, made orthogonal by Löwdin's method, and our own script averages over energy, so counts and shares are approximate.", "A shell's centre is the mean energy of the middle 80% of its filled states, over all its element's atoms, and its marks are the means around their 10% and 90% points. Its count includes its share of the bonds, so a formally empty shell has one too.", "Energies are from the valence-band top, and states are counted down to −12 eV. A shell may have gaps between its marks, so its centre is a mean and needn't be a level. Weight in a distant band can pull a mark far out, and the centre too.", "The shares of the highest filled and the lowest empty state are means over any states that are degenerate with them. Those within 0.3 eV can differ, since a flatter band nearby can outweigh that state.", "The rest of the states lies in shells that aren't named, such as most elements' outer s, or in no orbital, as between the atoms. Most metals' empty p shells aren't projected on, so their neighbours' counts and shares take in part of that weight.", "The remaining notes are on the crystal's structure and ground state.", "r²SCAN makes azides too stable beside N₂. So an azide can seem stable though the real one would release energy by giving off N₂.", "r²SCAN binds monovalent Cu in oxides too weakly against divalent Cu and the metal, by about 0.1 eV for each Cu atom in our test against measurement. So it makes Cu₂O unstable against CuO and Cu, though the real one is stable.", "Without a U, the gap in r²SCAN+rVV10 of a compound with moments on an open d shell can be several times too narrow.", "r²SCAN+rVV10 can choose the wrong magnetic order, or give one to a crystal that really has none."], "caution": "Some of these results are doubtful; see the notes after them.", "values": {"filled_shells": {"Cu 3d": {"electrons_per_atom": 9.3, "centre_eV": -2.14, "lower_mark_eV": -4.4, "upper_mark_eV": -0.5}, "C 2p": {"electrons_per_atom": 2.7, "centre_eV": -5.47, "lower_mark_eV": -9.9, "upper_mark_eV": -1.9}, "O 2p": {"electrons_per_atom": 4.7, "centre_eV": -4.36, "lower_mark_eV": -8.4, "upper_mark_eV": -1.5}, "N 2p": {"electrons_per_atom": 3.3, "centre_eV": -4.94, "lower_mark_eV": -8.3, "upper_mark_eV": -0.7}, "H 1s": {"electrons_per_atom": 0.7, "centre_eV": -6.49, "lower_mark_eV": -10.4, "upper_mark_eV": -3.7}}, "shares_within_0.3_eV_of_the_valence_band_top_percent": {"Cu 3d": 41, "N 2p": 39, "O 2p": 10, "C 2p": 4, "H 1s": 1, "the rest": 6}, "shares_within_0.3_eV_of_the_conduction_band_bottom_percent": {"Cu 3d": 54, "N 2p": 26, "O 2p": 12, "C 2p": 3, "the rest": 6}, "shares_of_the_highest_filled_state_percent": {"Cu 3d": 52, "N 2p": 30, "O 2p": 5, "C 2p": 3, "H 1s": 1, "the rest": 8}, "shares_of_the_lowest_empty_state_percent": {"Cu 3d": 49, "N 2p": 37, "O 2p": 9, "C 2p": 1, "the rest": 3}, "other_spins_edge_below_the_valence_band_top_eV": 0.06, "other_spins_edge_above_the_conduction_band_bottom_eV": 1.1, "top_and_bottom_have_opposite_spins": false}, "structure": {"cell": {"a": 8.358, "b": 6.27, "c": 11.516, "beta": 109.5}, "sites": [["Cu", "2a", 0.0126, -0.004, 0.0105], ["C", "2a", 0.1295, 0.2279, 0.8386], ["C", "2a", 0.1264, 0.0689, 0.6387], ["C", "2a", 0.1582, 0.081, 0.5281], ["C", "2a", 0.1721, 0.2364, 0.7229], ["C", "2a", 0.1688, 0.1762, 0.2772], ["C", "2a", 0.2399, 0.2595, 0.5007], ["C", "2a", 0.2533, 0.4153, 0.6964], ["C", "2a", 0.2765, 0.2719, 0.3843], ["C", "2a", 0.2878, 0.4253, 0.587], ["C", "2a", 0.3381, 0.2721, 0.1645], ["C", "2a", 0.4189, 0.3783, 0.3754], ["C", "2a", 0.4499, 0.3784, 0.2645], ["O", "2a", 0.1029, 0.047, 0.8763], ["O", "2a", 0.1222, 0.4053, 0.8886], ["N", "2a", 0.1531, 0.7319, 0.0542], ["N", "2a", 0.1982, 0.1757, 0.1703], ["N", "2a", 0.2894, 0.7326, 0.0388], ["N", "2a", 0.4207, 0.7326, 0.0283], ["H", "2a", 0.0664, 0.9292, 0.6611], ["H", "2a", 0.0519, 0.0996, 0.2759], ["H", "2a", 0.1224, 0.9485, 0.464], ["H", "2a", 0.2891, 0.5447, 0.7625], ["H", "2a", 0.3495, 0.5657, 0.5671], ["H", "2a", 0.3604, 0.2656, 0.0771], ["H", "2a", 0.4403, 0.9579, 0.7452], ["H", "2a", 0.5069, 0.4557, 0.4556]], "relaxed_in": "r²SCAN+rVV10", "starting_structure": "a measured one from the Crystallography Open Database"}, "ground_state": {"method": "r²SCAN+rVV10", "program": "our DFT code", "energy_above_hull_meV_per_atom": 289, "magnetic_order": "ferromagnetic", "kind_of_order_is_decided_in_this_method": false}, "notes_on_the_results": {"notes": ["What a shell has below the lowest energy that is counted, as in the 2s bands of N, O and F, is left out, so its count can be short. That limit may run through a band here, so the marks and centres of H 1s may depend on it.", "The remaining notes are on the crystal's structure and ground state.", "Its volume ends 5% smaller than in the measured structure from which it began. The calculation leaves out thermal and zero-point expansion.", "The magnetic order is undecided, since the lowest states are too close to rank with confidence.", "The gap depends on the order: in r²SCAN+rVV10 and on the same k-points, another state, with opposed spins and no net moment, has a gap that is 0.09 eV wider."]}, "run_times": {"this_property": ["Our DFT code, r²SCAN+rVV10 single point with density of states (54 atoms, 48 k-points, 315-point k-mesh for the density of states, spin-polarised): 5.7 min on 16 vCPUs (AMD EPYC)."]}}